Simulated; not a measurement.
{"formula": "Sr3Al2As4", "space_group": "C2/c", "property": "lattice thermal conductivity", "of": {"temperature_K": 600}, "method": {"name": "the phonons' Boltzmann equation with three-phonon, four-phonon and isotope scattering, and wave-like tunnelling between branches, on forces from r²SCAN+rVV10", "program": "The DFT code, phono3py 4.13 and FourPhonon 1.3, with our own scripts for the force constants", "known_error": "In our test of r²SCAN near 300 K on 44 crystals that are bonded in three dimensions, it lay typically 13% above single crystals' measured values and 50% above polycrystals', and one in ten was off by a factor of 2."}, "notes": ["The crystal is taken as perfectly ordered, and any mixing of its elements on one kind of site, as in a solid solution, would usually lower the conductivity, and greatly if their masses differ widely.", "The conductivity is a mean over directions, for the perfect lattice as it is at 0 K, whether or not that survives to this temperature.", "The force constants were fitted to the forces in 78 randomly displaced supercells, with Born charges found by perturbation theory with r²SCAN.", "The strongest bonds set the cubic forces' share, which says little of a loosely held atom.", "The carriers' medians are weighted by the heat that each mode carries, and that of the free path needn't be the product of the other two. These medians follow whichever modes still carry the heat, so more scattering can raise them.", "Branches are counted from the lowest at each wavevector.", "The phonons' mesh has 350 wavevectors, and a listed mode's share of the heat is that of all its equivalent wavevectors together. The modes nearest Γ also stand for the longer waves that the mesh misses, so their shares, and those of the lowest frequencies, depend on the mesh. The four-phonon rates are sampled at random, so the lifetime and share of a mode that is scattered mostly that way can be far off.", "Tunnelling between branches is in the conductivity, and is left out of the shares of the heat and of the medians.", "The grains' walls are taken to scatter every phonon. The values by axis within one grain have the bulk crystal's tunnelling.", "An element's sites are numbered in the order in which the structure lists them.", "Wavevectors q are in the reciprocal axes of the conventional cell.", "The remaining notes are on the crystal's structure and ground state.", "The gap in r²SCAN+rVV10 is typically 20 to 30% too narrow, by our tests."], "values": {"conductivity_W_per_m_K": 1.1, "conductivity_by_axis_W_per_m_K": {"a": 1.1, "b": 1.2, "c": 0.92}, "principal_conductivities_W_per_m_K": [0.88, 1.2, 1.2], "isotopically_pure_conductivity_W_per_m_K": 1.1, "conductivity_in_100_nm_grains_W_per_m_K": 0.89, "conductivity_by_axis_within_one_100_nm_grain_W_per_m_K": {"a": 0.9, "b": 1.0, "c": 0.78}, "frequency_below_which_heat_is_carried_in_100_nm_grains_cm-1": {"50%": 45, "90%": 134}, "percent_of_heat_by_the_lowest_three_branches_in_100_nm_grains": 63, "lattice_thermal_diffusivity_mm2_per_s": 0.7, "isochoric_heat_capacity_MJ_per_m3_K": 1.53, "heat_carriers": {"median_free_path_nm": 17, "median_speed_km_per_s": 2.5, "median_lifetime_ps": 5.7, "percent_of_heat_capacity_that_carries_half_the_heat": 0.53}, "frequency_below_which_heat_is_carried_cm-1": {"50%": 39, "90%": 124}, "percent_of_heat_by_frequency_cm-1": {"0 to 20": 15, "20 to 40": 38, "40 to 60": 19, "60 to 80": 7, "80 to 100": 6, "100 to 120": 4, "120 to 140": 4, "140 to 160": 2, "over 160": 5}, "percent_of_heat_by_branch": {"1": 22, "2": 28, "3": 21, "4": 1, "5": 2, "6": 1, "7 to 54": 24}, "modes_that_carry_the_most_heat": [{"branch": 1, "at": "q = (1/5, 0, 0)", "equivalent_wavevectors": 2, "frequency_cm-1": 12, "speed_km_per_s": 2.8, "lifetime_ps": 62, "percent_of_heat": 3.7}, {"branch": 2, "at": "q = (0, 1/5, 0)", "equivalent_wavevectors": 2, "frequency_cm-1": 18, "speed_km_per_s": 2.8, "lifetime_ps": 37, "percent_of_heat": 3.2}, {"branch": 3, "at": "q = (1/5, 1/5, 0)", "equivalent_wavevectors": 4, "frequency_cm-1": 39, "speed_km_per_s": 4.7, "lifetime_ps": 7.6, "percent_of_heat": 3.0}, {"branch": 3, "at": "q = (0, 1/5, 0)", "equivalent_wavevectors": 2, "frequency_cm-1": 33, "speed_km_per_s": 5.0, "lifetime_ps": 9.7, "percent_of_heat": 2.8}, {"branch": 3, "at": "q = (1/5, 0, 0)", "equivalent_wavevectors": 2, "frequency_cm-1": 23, "speed_km_per_s": 4.7, "lifetime_ps": 15, "percent_of_heat": 2.6}, {"branch": 1, "at": "q = (0, 0, 1/7)", "equivalent_wavevectors": 2, "frequency_cm-1": 17, "speed_km_per_s": 2.9, "lifetime_ps": 22, "percent_of_heat": 2.3}, {"branch": 1, "at": "q = (1/5, 1/5, 0)", "equivalent_wavevectors": 4, "frequency_cm-1": 20, "speed_km_per_s": 2.5, "lifetime_ps": 20, "percent_of_heat": 2.3}, {"branch": 2, "at": "q = (1/5, 0, 0)", "equivalent_wavevectors": 2, "frequency_cm-1": 14, "speed_km_per_s": 2.7, "lifetime_ps": 39, "percent_of_heat": 2.2}], "heat_capacity_weighted_anharmonic_linewidth_percent_of_frequency": 3.1, "cubic_forces_at_classical_thermal_displacements_percent_of_harmonic": 26, "four_phonon_percent_of_heat_carrying_phonons_scattering": 16, "tunnelling_percent_of_conductivity": 21}, "structure": {"cell": {"a": 13.5, "b": 10.442, "c": 6.806, "beta": 90.48}, "sites": [["Sr", "4e", 0, 0.0982, 0.25], ["Sr", "8f", 0.1221, 0.3704, 0.5381], ["Al", "8f", 0.205, 0.1234, 0.9189], ["As", "8f", 0.116, 0.3245, 0.0245], ["As", "8f", 0.159, 0.0822, 0.5741]], "relaxed_in": "r²SCAN+rVV10", "starting_structure": "a calculated one from the Materials Project"}, "ground_state": {"method": "r²SCAN+rVV10", "program": "dft", "energy_above_hull_meV_per_atom": 0, "magnetic_order": "none"}, "notes_on_the_results": {"notes": ["The direction of the lowest principal value lies 23° from c.", "The conductivity would be 17% higher without four-phonon scattering, and unchanged in the relaxation-time approximation.", "Our own correction for the longest sound waves, which phono3py's mesh samples poorly, gives 13% of the conductivity.", "Tunnelling isn't calculated again for the mean values without four-phonon scattering, with one isotope of each element and in grains, but is held at 0.23 W/(m K).", "By the fitted force constants, the lowest optical mode at Γ is 58 cm⁻¹, moving the atoms mostly along c, with 90% of its kinetic energy on Sr (86% on Sr2); and the lowest mode of the waves that double the cell, at q = (1/2, 1/2, 0), is 45 cm⁻¹, moving the atoms mostly along c, with 54% of its kinetic energy on As (30% on As2 and 24% on As1) and 37% on Sr (21% on Sr1 and 16% on Sr2).", "A separate calculation of its harmonic spectrum, by frozen waves, found no imaginary mode at its own wavevectors."]}, "run_times": {"this_property": ["Drawing of randomly displaced supercells: 1 s on 4 vCPUs (Intel Xeon).", "r²SCAN+rVV10 single point, 82 runs: from 9 s (54 atoms, 4 k-points) to 90 s (90 atoms, 6 k-points) on 16 vCPUs (AMD EPYC), summing to 38 min.", "r²SCAN DFPT permittivity and Born charges with their ground state (18 atoms, 50 k-points, further k-points of its own for the field's response): 3.0 min on 16 vCPUs (AMD EPYC).", "phono3py and FourPhonon, phonon Boltzmann transport with three-phonon scattering and randomly sampled four-phonon processes, after a fit of force constants to given forces (18 atoms, 350 three-phonon q-points): 3.7 min on 16 vCPUs (Intel Xeon).", "Together these used 12 vCPU-hours."]}}